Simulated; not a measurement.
{"material": "amorphous DyLaO₃ on GaN", "family": "amorphous insulators on GaN and silicon carbide", "design": {"channel": "GaN", "host": "La", "guest": "Dy", "share": 0.5, "nitrogen": 0}, "what": "one periodic stack of partly crystallised DyLaO₃ and GaN(0001), with two interfaces", "formula": "Dy20Ga120La20H18N120O69", "method": "Quenched from the melt with the learned potential PET-MAD, and partly relaxed in r²SCAN (our DFT code) with the channel's inner planes held. The barriers use this stack's line-up, HSE06 edges for the channel, and dielectric-dependent PBE0 edges for the vibrating glass. The channel is two mirrored halves, whose backs are capped with hydrogen and face each other across a gap.", "check_against_measurements": {"summary": "Barriers for holes were compared with 18 photoemission values from three groups, mostly of simple oxides on GaN. A change of insulator within one group's values was 0.63 eV off, against 1.03 eV for predicting no change, but among the metal oxides alone it was hardly better than predicting no change. Barriers for electrons failed the same check (1.6 eV off, no better than no change), and oxynitrides, the interface's own dipole and the other properties are unchecked.", "properties": {"barrier for holes": {"bar": "missed, with an error in a change of 0.63 eV, where 0.5 was allowed and predicting no change gives 1.03", "least_change_taken_as_resolved": "0.65 eV"}}, "failed": {"barrier for electrons": "an error in a change of 1.63 eV, against a bar of 0.50 and 1.60 for predicting no change"}}, "known_limit": "Against 12 measured cases on GaN and SiC, ten of this method's conduction edges were within about 0.8 eV, as often high as low. MgO's was about 3 eV too low, and that of an oxide of Al and Ti 1.5 eV too high. So a change in the barrier for electrons between insulators was no better than predicting none. Where our DFT code holds a lanthanide's 4f shell in the core, it uses pslibrary's PAW files with an added f projector. That projector was set by agreement with VASP, so a repeat in VASP isn't wholly independent.", "caveats": ["The learned potential treated Dy as Y. DFT has Dy with its 4f shell in the core, so the edges leave out any 4f levels.", "By our own rule, a cell is partly crystallised if its cations' strongest Bragg peak is over half a perfect crystal's. Glassy ones have 0.15 to 0.4 of it, and some lie between.", "The hybrid's gaps of these glasses can miss those of real films by about 2 eV either way. Silica's is 9.9 eV against a measured 8.9 (Afanas'ev and Stesmans, 2000), and MgO's barriers on GaN are 2.3 eV for holes and 0.1 for electrons, against a measured 1.2 and 2.8 (Supardan and colleagues, 2019)."], "against_photoemission": "This very pair wasn't compared. In the check's La₂O₃ on GaN, the barrier for holes is 0.97 eV below one group's measured value. This design may miss by another amount.", "quench_ps": 13.8, "partly_crystallised": true, "strongest_bragg_peak_of_the_cations": 0.573, "barriers_ev": {"electrons": 1.818, "holes": 0.306}, "r2scan_gap_at_one_k_point_ev": 1.772, "largest_force_left_ev_angstrom": 0.126, "structure_from_learned_potential": {"lattice_angstrom": [[9.567, 5.524, 0.0], [-9.567, 5.524, 0.0], [0.0, 0.0, 47.934]], "sites_fractional": [["Ga", 0.9981, 0.5008, 0.584], ["Ga", 0.1743, 0.8324, 0.5889], ["Ga", 0.0005, 0.0071, 0.5869], ["Ga", 0.1683, 0.3417, 0.5866], ["Ga", 0.3486, 0.6719, 0.5835], ["Ga", 0.3319, 0.1644, 0.5903], ["Ga", 0.4986, 0.4963, 0.5846], ["Ga", 0.6714, 0.8431, 0.5736], ["Ga", 0.5033, 0.0043, 0.5882], ["Ga", 0.6635, 0.3318, 0.5756], ["Ga", 0.8358, 0.6738, 0.5854], ["Ga", 0.8342, 0.177, 0.5871], ["N", 0.1729, 0.6673, 0.5728], ["N", 0.3347, 0.0016, 0.574], ["N", 0.1701, 0.1725, 0.5741], ["N", 0.3372, 0.5008, 0.5707], ["N", 0.504, 0.8431, 0.57], ["N", 0.4945, 0.3285, 0.5715], ["N", 0.6667, 0.6703, 0.571], ["N", 0.838, 0.0117, 0.571], ["N", 0.6656, 0.1661, 0.5708], ["N", 0.8307, 0.5036, 0.5712], ["N", 0.007, 0.8385, 0.5737], ["N", 0.0011, 0.3367, 0.5715], ["Ga", 0.1676, 0.6678, 0.5317], ["Ga", 0.3331, 0.0005, 0.5328], ["Ga", 0.1682, 0.1681, 0.5326], ["Ga", 0.3327, 0.4994, 0.5308], ["Ga", 0.4971, 0.8344, 0.5294], ["Ga", 0.4958, 0.3316, 0.5303], ["Ga", 0.6665, 0.6641, 0.5299], ["Ga", 0.8383, 0.0052, 0.5299], ["Ga", 0.6664, 0.1632, 0.5302], ["Ga", 0.8353, 0.5024, 0.5298], ["Ga", 0.0026, 0.8352, 0.5323], ["Ga", 0.0009, 0.3337, 0.5312], ["N", 0.0, 0.5, 0.5178], ["N", 0.1667, 0.8333, 0.5178], ["N", 0.0, 0.0, 0.5178], ["N", 0.1667, 0.3333, 0.5178], ["N", 0.3333, 0.6667, 0.5178], ["N", 0.3333, 0.1667, 0.5178], ["N", 0.5, 0.5, 0.5178], ["N", 0.6667, 0.8333, 0.5178], ["N", 0.5, 0.0, 0.5178], ["N", 0.6667, 0.3333, 0.5178], ["N", 0.8333, 0.6667, 0.5178], ["N", 0.8333, 0.1667, 0.5178], ["Ga", 0.0, 0.5, 0.477], ["Ga", 0.1667, 0.8333, 0.477], ["Ga", 0.0, 0.0, 0.477], ["Ga", 0.1667, 0.3333, 0.477], ["Ga", 0.3333, 0.6667, 0.477], ["Ga", 0.3333, 0.1667, 0.477], ["Ga", 0.5, 0.5, 0.477], ["Ga", 0.6667, 0.8333, 0.477], ["Ga", 0.5, 0.0, 0.477], ["Ga", 0.6667, 0.3333, 0.477], ["Ga", 0.8333, 0.6667, 0.477], ["Ga", 0.8333, 0.1667, 0.477], ["N", 0.1667, 0.6667, 0.4636], ["N", 0.3333, 1.0, 0.4636], ["N", 0.1667, 0.1667, 0.4636], ["N", 0.3333, 0.5, 0.4636], ["N", 0.5, 0.8333, 0.4636], ["N", 0.5, 0.3333, 0.4636], ["N", 0.6667, 0.6667, 0.4636], ["N", 0.8333, 1.0, 0.4636], ["N", 0.6667, 0.1667, 0.4636], ["N", 0.8333, 0.5, 0.4636], ["N", 0.0, 0.8333, 0.4636], ["N", 1.0, 0.3333, 0.4636], ["Ga", 0.1667, 0.6667, 0.4228], ["Ga", 0.3333, 1.0, 0.4228], ["Ga", 0.1667, 0.1667, 0.4228], ["Ga", 0.3333, 0.5, 0.4228], ["Ga", 0.5, 0.8333, 0.4228], ["Ga", 0.5, 0.3333, 0.4228], ["Ga", 0.6667, 0.6667, 0.4228], ["Ga", 0.8333, 1.0, 0.4228], ["Ga", 0.6667, 0.1667, 0.4228], ["Ga", 0.8333, 0.5, 0.4228], ["Ga", 0.0, 0.8333, 0.4228], ["Ga", 1.0, 0.3333, 0.4228], ["N", 0.0, 0.5, 0.4094], ["N", 0.1667, 0.8333, 0.4094], ["N", 0.0, 0.0, 0.4094], ["N", 0.1667, 0.3333, 0.4094], ["N", 0.3333, 0.6667, 0.4094], ["N", 0.3333, 0.1667, 0.4094], ["N", 0.5, 0.5, 0.4094], ["N", 0.6667, 0.8333, 0.4094], ["N", 0.5, 0.0, 0.4094], ["N", 0.6667, 0.3333, 0.4094], ["N", 0.8333, 0.6667, 0.4094], ["N", 0.8333, 0.1667, 0.4094], ["Ga", 0.0, 0.5, 0.3686], ["Ga", 0.1667, 0.8333, 0.3686], ["Ga", 0.0, 0.0, 0.3686], ["Ga", 0.1667, 0.3333, 0.3686], ["Ga", 0.3333, 0.6667, 0.3686], ["Ga", 0.3333, 0.1667, 0.3686], ["Ga", 0.5, 0.5, 0.3686], ["Ga", 0.6667, 0.8333, 0.3686], ["Ga", 0.5, 0.0, 0.3686], ["Ga", 0.6667, 0.3333, 0.3686], ["Ga", 0.8333, 0.6667, 0.3686], ["Ga", 0.8333, 0.1667, 0.3686], ["N", 0.1667, 0.6667, 0.3553], ["N", 0.3333, 1.0, 0.3553], ["N", 0.1667, 0.1667, 0.3553], ["N", 0.3333, 0.5, 0.3553], ["N", 0.5, 0.8333, 0.3553], ["N", 0.5, 0.3333, 0.3553], ["N", 0.6667, 0.6667, 0.3553], ["N", 0.8333, 1.0, 0.3553], ["N", 0.6667, 0.1667, 0.3553], ["N", 0.8333, 0.5, 0.3553], ["N", 0.0, 0.8333, 0.3553], ["N", 1.0, 0.3333, 0.3553], ["H", 0.3333, 1.0, 0.334], ["H", 0.1667, 0.1667, 0.334], ["H", 0.3333, 0.5, 0.334], ["H", 0.5, 0.8333, 0.334], ["H", 0.6667, 0.6667, 0.334], ["H", 0.6667, 0.1667, 0.334], ["H", 0.8333, 0.5, 0.334], ["H", 0.0, 0.8333, 0.334], ["H", 1.0, 0.3333, 0.334], ["Ga", 0.9983, 0.5019, 0.9991], ["Ga", 0.1712, 0.8307, 0.9984], ["Ga", 0.9958, 0.9956, 0.9995], ["Ga", 0.1601, 0.3246, 0.9981], ["Ga", 0.3311, 0.6611, 0.0002], ["Ga", 0.3298, 0.1627, 0.9979], ["Ga", 0.4982, 0.4993, 0.0068], ["Ga", 0.6614, 0.8349, 0.9982], ["Ga", 0.4979, 0.9981, 0.9992], ["Ga", 0.6697, 0.3364, 0.9985], ["Ga", 0.8301, 0.6644, 0.9988], ["Ga", 0.8299, 0.1677, 0.0104], ["N", 0.1662, 0.6635, 0.0135], ["N", 0.3345, 0.0009, 0.0133], ["N", 0.1634, 0.1622, 0.0128], ["N", 0.3265, 0.4906, 0.0137], ["N", 0.4966, 0.8312, 0.0133], ["N", 0.4991, 0.3311, 0.0124], ["N", 0.664, 0.6699, 0.0133], ["N", 0.8299, 0.9981, 0.0137], ["N", 0.6621, 0.1672, 0.0142], ["N", 0.8321, 0.5003, 0.0134], ["N", 0.9991, 0.8302, 0.0123], ["N", 0.9995, 0.3349, 0.014], ["Ga", 0.1667, 0.6671, 0.0539], ["Ga", 0.333, 0.9998, 0.0536], ["Ga", 0.1668, 0.1662, 0.0535], ["Ga", 0.331, 0.499, 0.0548], ["Ga", 0.4997, 0.8333, 0.0538], ["Ga", 0.4995, 0.3309, 0.0542], ["Ga", 0.6683, 0.6687, 0.0545], ["Ga", 0.8333, 0.9971, 0.0551], ["Ga", 0.6629, 0.1665, 0.0553], ["Ga", 0.8335, 0.5002, 0.0538], ["Ga", 0.0007, 0.8326, 0.0533], ["Ga", 0.0032, 0.3369, 0.0551], ["N", 0.0, 0.5, 0.0675], ["N", 0.1667, 0.8333, 0.0675], ["N", 0.0, 0.0, 0.0675], ["N", 0.1667, 0.3333, 0.0675], ["N", 0.3333, 0.6667, 0.0675], ["N", 0.3333, 0.1667, 0.0675], ["N", 0.5, 0.5, 0.0675], ["N", 0.6667, 0.8333, 0.0675], ["N", 0.5, 0.0, 0.0675], ["N", 0.6667, 0.3333, 0.0675], ["N", 0.8333, 0.6667, 0.0675], ["N", 0.8333, 0.1667, 0.0675], ["Ga", 0.0, 0.5, 0.1084], ["Ga", 0.1667, 0.8333, 0.1084], ["Ga", 0.0, 0.0, 0.1084], ["Ga", 0.1667, 0.3333, 0.1084], ["Ga", 0.3333, 0.6667, 0.1084], ["Ga", 0.3333, 0.1667, 0.1084], ["Ga", 0.5, 0.5, 0.1084], ["Ga", 0.6667, 0.8333, 0.1084], ["Ga", 0.5, 0.0, 0.1084], ["Ga", 0.6667, 0.3333, 0.1084], ["Ga", 0.8333, 0.6667, 0.1084], ["Ga", 0.8333, 0.1667, 0.1084], ["N", 0.1667, 0.6667, 0.1217], ["N", 0.3333, 1.0, 0.1217], ["N", 0.1667, 0.1667, 0.1217], ["N", 0.3333, 0.5, 0.1217], ["N", 0.5, 0.8333, 0.1217], ["N", 0.5, 0.3333, 0.1217], ["N", 0.6667, 0.6667, 0.1217], ["N", 0.8333, 1.0, 0.1217], ["N", 0.6667, 0.1667, 0.1217], ["N", 0.8333, 0.5, 0.1217], ["N", 0.0, 0.8333, 0.1217], ["N", 1.0, 0.3333, 0.1217], ["Ga", 0.1667, 0.6667, 0.1625], ["Ga", 0.3333, 1.0, 0.1625], ["Ga", 0.1667, 0.1667, 0.1625], ["Ga", 0.3333, 0.5, 0.1625], ["Ga", 0.5, 0.8333, 0.1625], ["Ga", 0.5, 0.3333, 0.1625], ["Ga", 0.6667, 0.6667, 0.1625], ["Ga", 0.8333, 1.0, 0.1625], ["Ga", 0.6667, 0.1667, 0.1625], ["Ga", 0.8333, 0.5, 0.1625], ["Ga", 0.0, 0.8333, 0.1625], ["Ga", 1.0, 0.3333, 0.1625], ["N", 0.0, 0.5, 0.1759], ["N", 0.1667, 0.8333, 0.1759], ["N", 0.0, 0.0, 0.1759], ["N", 0.1667, 0.3333, 0.1759], ["N", 0.3333, 0.6667, 0.1759], ["N", 0.3333, 0.1667, 0.1759], ["N", 0.5, 0.5, 0.1759], ["N", 0.6667, 0.8333, 0.1759], ["N", 0.5, 0.0, 0.1759], ["N", 0.6667, 0.3333, 0.1759], ["N", 0.8333, 0.6667, 0.1759], ["N", 0.8333, 0.1667, 0.1759], ["Ga", 0.0, 0.5, 0.2167], ["Ga", 0.1667, 0.8333, 0.2167], ["Ga", 0.0, 0.0, 0.2167], ["Ga", 0.1667, 0.3333, 0.2167], ["Ga", 0.3333, 0.6667, 0.2167], ["Ga", 0.3333, 0.1667, 0.2167], ["Ga", 0.5, 0.5, 0.2167], ["Ga", 0.6667, 0.8333, 0.2167], ["Ga", 0.5, 0.0, 0.2167], ["Ga", 0.6667, 0.3333, 0.2167], ["Ga", 0.8333, 0.6667, 0.2167], ["Ga", 0.8333, 0.1667, 0.2167], ["N", 0.1667, 0.6667, 0.2301], ["N", 0.3333, 1.0, 0.2301], ["N", 0.1667, 0.1667, 0.2301], ["N", 0.3333, 0.5, 0.2301], ["N", 0.5, 0.8333, 0.2301], ["N", 0.5, 0.3333, 0.2301], ["N", 0.6667, 0.6667, 0.2301], ["N", 0.8333, 1.0, 0.2301], ["N", 0.6667, 0.1667, 0.2301], ["N", 0.8333, 0.5, 0.2301], ["N", 0.0, 0.8333, 0.2301], ["N", 1.0, 0.3333, 0.2301], ["H", 0.3333, 1.0, 0.2514], ["H", 0.1667, 0.1667, 0.2514], ["H", 0.3333, 0.5, 0.2514], ["H", 0.5, 0.8333, 0.2514], ["H", 0.6667, 0.6667, 0.2514], ["H", 0.6667, 0.1667, 0.2514], ["H", 0.8333, 0.5, 0.2514], ["H", 0.0, 0.8333, 0.2514], ["H", 1.0, 0.3333, 0.2514], ["O", 0.5262, 0.0086, 0.9613], ["O", 0.5051, 0.9797, 0.8993], ["La", 0.9758, 0.238, 0.8687], ["Dy", 0.1201, 0.5631, 0.7689], ["La", 0.78, 0.4387, 0.6449], ["La", 0.3294, 0.354, 0.6545], ["O", 0.7323, 0.1084, 0.847], ["O", 0.2221, 0.4432, 0.7871], ["Dy", 0.1588, 0.4977, 0.9369], ["Dy", 0.7295, 0.6893, 0.7025], ["La", 0.0055, 0.8534, 0.6518], ["O", 0.6011, 0.7612, 0.7282], ["O", 0.3898, 0.0515, 0.849], ["O", 0.5209, 0.3749, 0.86], ["O", 0.1888, 0.8159, 0.6275], ["O", 0.2248, 0.1929, 0.7461], ["O", 0.0804, 0.9622, 0.7886], ["O", 0.8706, 0.6302, 0.6756], ["O", 0.6723, 0.8534, 0.7855], ["La", 0.8571, 0.8772, 0.8111], ["Dy", 0.2652, 0.5447, 0.833], ["O", 0.5532, 0.4696, 0.7675], ["O", 0.8249, 0.2133, 0.6232], ["Dy", 0.1593, 0.2065, 0.789], ["Dy", 0.4629, 0.3209, 0.7321], ["Dy", 0.1899, 0.5887, 0.6382], ["O", 0.3128, 0.9593, 0.7619], ["O", 0.3434, 0.6338, 0.9632], ["O", 0.9825, 0.52, 0.6217], ["O", 0.6906, 0.3001, 0.9012], ["O", 0.0595, 0.8009, 0.8485], ["O", 0.6672, 0.0964, 0.7525], ["Dy", 0.97, 0.9003, 0.8764], ["La", 0.8319, 0.507, 0.9282], ["Dy", 0.1346, 0.9656, 0.94], ["O", 0.4035, 0.76, 0.8525], ["O", 0.1991, 0.5434, 0.6809], ["O", 0.8062, 0.8586, 0.671], ["La", 0.629, 0.7292, 0.6362], ["Dy", 0.4633, 0.8134, 0.9357], ["O", 0.1965, 0.8396, 0.9611], ["O", 0.6953, 0.5818, 0.9049], ["O", 0.9698, 0.988, 0.961], ["O", 0.5709, 0.7478, 0.9046], ["O", 0.1671, 0.6744, 0.8094], ["La", 0.3843, 0.9928, 0.6604], ["La", 0.8935, 0.14, 0.9424], ["O", 0.9855, 0.3249, 0.9123], ["O", 0.4759, 0.564, 0.8232], ["La", 0.5094, 0.1643, 0.9326], ["O", 0.1166, 0.3037, 0.961], ["O", 0.115, 0.205, 0.6763], ["O", 0.5037, 0.156, 0.7104], ["La", 0.4843, 0.6433, 0.7745], ["La", 0.2706, 0.8433, 0.8794], ["O", 0.9632, 0.0065, 0.6237], ["Dy", 0.4594, 0.9591, 0.7336], ["O", 0.5209, 0.0058, 0.6253], ["O", 0.9968, 0.4991, 0.9612], ["O", 0.8623, 0.8054, 0.7395], ["La", 0.2529, 0.9332, 0.8092], ["La", 0.2848, 0.2056, 0.8608], ["La", 0.8932, 0.1263, 0.6593], ["O", 0.0399, 0.081, 0.8442], ["Dy", 0.5483, 0.4137, 0.8132], ["O", 0.8716, 0.0139, 0.9028], ["O", 0.9644, 0.7962, 0.9144], ["O", 0.9317, 0.1162, 0.7788], ["La", 0.1144, 0.9347, 0.739], ["La", 0.9319, 0.5647, 0.8295], ["O", 0.4349, 0.8629, 0.6907], ["O", 0.6769, 0.33, 0.9607], ["O", 0.8515, 0.3557, 0.678], ["O", 0.2311, 0.3885, 0.8649], ["Dy", 0.7675, 0.2729, 0.7194], ["O", 0.6941, 0.332, 0.8234], ["O", 0.2103, 0.0329, 0.8965], ["O", 0.325, 0.1558, 0.9598], ["O", 0.5177, 0.4913, 0.6221], ["O", 0.8164, 0.6748, 0.6229], ["O", 0.0362, 0.6898, 0.7458], ["O", 0.2572, 0.6873, 0.911], ["Dy", 0.6129, 0.9002, 0.87], ["O", 0.1803, 0.3876, 0.6239], ["O", 0.7481, 0.7988, 0.8564], ["O", 0.3961, 0.6868, 0.6208], ["O", 0.9974, 0.3901, 0.8332], ["Dy", 0.6049, 0.2097, 0.8615], ["O", 0.3242, 0.6824, 0.7442], ["La", 0.117, 0.2991, 0.7186], ["Dy", 0.763, 0.7741, 0.9311], ["Dy", 0.7769, 0.9677, 0.746], ["O", 0.3384, 0.2224, 0.8111], ["O", 0.5403, 0.6116, 0.6738], ["Dy", 0.4066, 0.6579, 0.703], ["O", 0.8653, 0.1307, 0.7106], ["O", 0.6663, 0.8567, 0.9602], ["O", 0.8916, 0.4573, 0.7825], ["O", 0.3668, 0.4154, 0.7081], ["O", 0.9968, 0.4176, 0.7318], ["O", 0.7889, 0.6346, 0.8053], ["O", 0.7922, 0.644, 0.9619], ["Dy", 0.8125, 0.5855, 0.7617], ["Dy", 0.5697, 0.5909, 0.8734], ["O", 0.338, 0.1679, 0.6289], ["La", 0.0368, 0.6077, 0.7018], ["La", 0.8045, 0.2234, 0.8], ["O", 0.711, 0.4603, 0.7234], ["O", 0.1515, 0.8696, 0.6906]]}, "structure_after_r2scan": {"lattice_angstrom": [[9.567, 5.524, 0.0], [-9.567, 5.524, 0.0], [0.0, 0.0, 47.934]], "sites_fractional": [["Ga", 0.9989, 0.5003, 0.5845], ["Ga", 0.175, 0.832, 0.5892], ["Ga", 0.0003, 0.006, 0.5873], ["Ga", 0.169, 0.3414, 0.5868], ["Ga", 0.3495, 0.6714, 0.584], ["Ga", 0.3323, 0.164, 0.5905], ["Ga", 0.4994, 0.4959, 0.5852], ["Ga", 0.6712, 0.8424, 0.5744], ["Ga", 0.5033, 0.0044, 0.5883], ["Ga", 0.6645, 0.3315, 0.5765], ["Ga", 0.8366, 0.6731, 0.5858], ["Ga", 0.8348, 0.1762, 0.5876], ["N", 0.1737, 0.6669, 0.5729], ["N", 0.3348, 0.0014, 0.5739], ["N", 0.1701, 0.1718, 0.5742], ["N", 0.3384, 0.5006, 0.5708], ["N", 0.5042, 0.8429, 0.5701], ["N", 0.4957, 0.3285, 0.5717], ["N", 0.6674, 0.6701, 0.5713], ["N", 0.8379, 0.0107, 0.5712], ["N", 0.6666, 0.1661, 0.571], ["N", 0.8318, 0.5032, 0.5714], ["N", 0.0074, 0.8381, 0.5737], ["N", 0.0017, 0.3364, 0.5716], ["Ga", 0.1678, 0.6678, 0.5321], ["Ga", 0.333, 0.0005, 0.5331], ["Ga", 0.1683, 0.1682, 0.533], ["Ga", 0.3328, 0.4993, 0.5311], ["Ga", 0.4973, 0.8346, 0.5298], ["Ga", 0.496, 0.3314, 0.5308], ["Ga", 0.6665, 0.6642, 0.5304], ["Ga", 0.8382, 0.0052, 0.5304], ["Ga", 0.6664, 0.1633, 0.5306], ["Ga", 0.8353, 0.5022, 0.5303], ["Ga", 0.0029, 0.8353, 0.5326], ["Ga", 0.001, 0.3336, 0.5316], ["N", 0.0, 0.5, 0.5178], ["N", 0.1667, 0.8333, 0.5178], ["N", 0.0, 0.0, 0.5178], ["N", 0.1667, 0.3333, 0.5178], ["N", 0.3333, 0.6667, 0.5178], ["N", 0.3333, 0.1667, 0.5178], ["N", 0.5, 0.5, 0.5178], ["N", 0.6667, 0.8333, 0.5178], ["N", 0.5, 0.0, 0.5178], ["N", 0.6667, 0.3333, 0.5178], ["N", 0.8333, 0.6667, 0.5178], ["N", 0.8333, 0.1667, 0.5178], ["Ga", 0.0, 0.5, 0.477], ["Ga", 0.1667, 0.8333, 0.477], ["Ga", 0.0, 0.0, 0.477], ["Ga", 0.1667, 0.3333, 0.477], ["Ga", 0.3333, 0.6667, 0.477], ["Ga", 0.3333, 0.1667, 0.477], ["Ga", 0.5, 0.5, 0.477], ["Ga", 0.6667, 0.8333, 0.477], ["Ga", 0.5, 0.0, 0.477], ["Ga", 0.6667, 0.3333, 0.477], ["Ga", 0.8333, 0.6667, 0.477], ["Ga", 0.8333, 0.1667, 0.477], ["N", 0.1667, 0.6667, 0.4636], ["N", 0.3333, 1.0, 0.4636], ["N", 0.1667, 0.1667, 0.4636], ["N", 0.3333, 0.5, 0.4636], ["N", 0.5, 0.8333, 0.4636], ["N", 0.5, 0.3333, 0.4636], ["N", 0.6667, 0.6667, 0.4636], ["N", 0.8333, 1.0, 0.4636], ["N", 0.6667, 0.1667, 0.4636], ["N", 0.8333, 0.5, 0.4636], ["N", 0.0, 0.8333, 0.4636], ["N", 1.0, 0.3333, 0.4636], ["Ga", 0.1667, 0.6667, 0.4228], ["Ga", 0.3333, 1.0, 0.4228], ["Ga", 0.1667, 0.1667, 0.4228], ["Ga", 0.3333, 0.5, 0.4228], ["Ga", 0.5, 0.8333, 0.4228], ["Ga", 0.5, 0.3333, 0.4228], ["Ga", 0.6667, 0.6667, 0.4228], ["Ga", 0.8333, 1.0, 0.4228], ["Ga", 0.6667, 0.1667, 0.4228], ["Ga", 0.8333, 0.5, 0.4228], ["Ga", 0.0, 0.8333, 0.4228], ["Ga", 1.0, 0.3333, 0.4228], ["N", 0.0, 0.5, 0.4094], ["N", 0.1667, 0.8333, 0.4094], ["N", 0.0, 0.0, 0.4094], ["N", 0.1667, 0.3333, 0.4094], ["N", 0.3333, 0.6667, 0.4094], ["N", 0.3333, 0.1667, 0.4094], ["N", 0.5, 0.5, 0.4094], ["N", 0.6667, 0.8333, 0.4094], ["N", 0.5, 0.0, 0.4094], ["N", 0.6667, 0.3333, 0.4094], ["N", 0.8333, 0.6667, 0.4094], ["N", 0.8333, 0.1667, 0.4094], ["Ga", 0.0, 0.5, 0.3686], ["Ga", 0.1667, 0.8333, 0.3686], ["Ga", 0.0, 0.0, 0.3686], ["Ga", 0.1667, 0.3333, 0.3686], ["Ga", 0.3333, 0.6667, 0.3686], ["Ga", 0.3333, 0.1667, 0.3686], ["Ga", 0.5, 0.5, 0.3686], ["Ga", 0.6667, 0.8333, 0.3686], ["Ga", 0.5, 0.0, 0.3686], ["Ga", 0.6667, 0.3333, 0.3686], ["Ga", 0.8333, 0.6667, 0.3686], ["Ga", 0.8333, 0.1667, 0.3686], ["N", 0.1667, 0.6667, 0.3553], ["N", 0.3333, 1.0, 0.3553], ["N", 0.1667, 0.1667, 0.3553], ["N", 0.3333, 0.5, 0.3553], ["N", 0.5, 0.8333, 0.3553], ["N", 0.5, 0.3333, 0.3553], ["N", 0.6667, 0.6667, 0.3553], ["N", 0.8333, 1.0, 0.3553], ["N", 0.6667, 0.1667, 0.3553], ["N", 0.8333, 0.5, 0.3553], ["N", 0.0, 0.8333, 0.3553], ["N", 1.0, 0.3333, 0.3553], ["H", 0.3333, 1.0, 0.334], ["H", 0.1667, 0.1667, 0.334], ["H", 0.3333, 0.5, 0.334], ["H", 0.5, 0.8333, 0.334], ["H", 0.6667, 0.6667, 0.334], ["H", 0.6667, 0.1667, 0.334], ["H", 0.8333, 0.5, 0.334], ["H", 0.0, 0.8333, 0.334], ["H", 1.0, 0.3333, 0.334], ["Ga", 0.9979, 0.5022, 0.9989], ["Ga", 0.1699, 0.8303, 0.9987], ["Ga", 0.9957, 0.9957, 0.9992], ["Ga", 0.1597, 0.3247, 0.9984], ["Ga", 0.331, 0.661, 0.0], ["Ga", 0.3288, 0.1619, 0.9976], ["Ga", 0.4981, 0.4996, 0.006], ["Ga", 0.6608, 0.8348, 0.998], ["Ga", 0.4966, 0.9977, 0.9989], ["Ga", 0.6684, 0.3361, 0.9984], ["Ga", 0.8288, 0.6644, 0.9986], ["Ga", 0.8301, 0.168, 0.0098], ["N", 0.1661, 0.6632, 0.0136], ["N", 0.334, 0.0008, 0.0134], ["N", 0.1631, 0.1619, 0.0129], ["N", 0.3267, 0.4908, 0.0138], ["N", 0.4962, 0.8314, 0.0133], ["N", 0.4981, 0.3311, 0.0124], ["N", 0.6634, 0.6699, 0.0134], ["N", 0.83, 0.9985, 0.0136], ["N", 0.6619, 0.1669, 0.014], ["N", 0.8314, 0.5002, 0.0134], ["N", 0.998, 0.8301, 0.0124], ["N", 0.999, 0.3353, 0.0142], ["Ga", 0.1667, 0.667, 0.0537], ["Ga", 0.333, 0.9998, 0.0534], ["Ga", 0.1667, 0.1661, 0.0533], ["Ga", 0.3311, 0.499, 0.0545], ["Ga", 0.4995, 0.8333, 0.0535], ["Ga", 0.4993, 0.331, 0.0538], ["Ga", 0.6681, 0.6687, 0.0543], ["Ga", 0.8333, 0.9971, 0.0548], ["Ga", 0.6628, 0.1664, 0.0548], ["Ga", 0.8335, 0.5004, 0.0535], ["Ga", 0.0005, 0.8326, 0.0531], ["Ga", 0.0029, 0.3369, 0.0548], ["N", 0.0, 0.5, 0.0675], ["N", 0.1667, 0.8333, 0.0675], ["N", 0.0, 0.0, 0.0675], ["N", 0.1667, 0.3333, 0.0675], ["N", 0.3333, 0.6667, 0.0675], ["N", 0.3333, 0.1667, 0.0675], ["N", 0.5, 0.5, 0.0675], ["N", 0.6667, 0.8333, 0.0675], ["N", 0.5, 0.0, 0.0675], ["N", 0.6667, 0.3333, 0.0675], ["N", 0.8333, 0.6667, 0.0675], ["N", 0.8333, 0.1667, 0.0675], ["Ga", 0.0, 0.5, 0.1084], ["Ga", 0.1667, 0.8333, 0.1084], ["Ga", 0.0, 0.0, 0.1084], ["Ga", 0.1667, 0.3333, 0.1084], ["Ga", 0.3333, 0.6667, 0.1084], ["Ga", 0.3333, 0.1667, 0.1084], ["Ga", 0.5, 0.5, 0.1084], ["Ga", 0.6667, 0.8333, 0.1084], ["Ga", 0.5, 0.0, 0.1084], ["Ga", 0.6667, 0.3333, 0.1084], ["Ga", 0.8333, 0.6667, 0.1084], ["Ga", 0.8333, 0.1667, 0.1084], ["N", 0.1667, 0.6667, 0.1217], ["N", 0.3333, 1.0, 0.1217], ["N", 0.1667, 0.1667, 0.1217], ["N", 0.3333, 0.5, 0.1217], ["N", 0.5, 0.8333, 0.1217], ["N", 0.5, 0.3333, 0.1217], ["N", 0.6667, 0.6667, 0.1217], ["N", 0.8333, 1.0, 0.1217], ["N", 0.6667, 0.1667, 0.1217], ["N", 0.8333, 0.5, 0.1217], ["N", 0.0, 0.8333, 0.1217], ["N", 1.0, 0.3333, 0.1217], ["Ga", 0.1667, 0.6667, 0.1625], ["Ga", 0.3333, 1.0, 0.1625], ["Ga", 0.1667, 0.1667, 0.1625], ["Ga", 0.3333, 0.5, 0.1625], ["Ga", 0.5, 0.8333, 0.1625], ["Ga", 0.5, 0.3333, 0.1625], ["Ga", 0.6667, 0.6667, 0.1625], ["Ga", 0.8333, 1.0, 0.1625], ["Ga", 0.6667, 0.1667, 0.1625], ["Ga", 0.8333, 0.5, 0.1625], ["Ga", 0.0, 0.8333, 0.1625], ["Ga", 1.0, 0.3333, 0.1625], ["N", 0.0, 0.5, 0.1759], ["N", 0.1667, 0.8333, 0.1759], ["N", 0.0, 0.0, 0.1759], ["N", 0.1667, 0.3333, 0.1759], ["N", 0.3333, 0.6667, 0.1759], ["N", 0.3333, 0.1667, 0.1759], ["N", 0.5, 0.5, 0.1759], ["N", 0.6667, 0.8333, 0.1759], ["N", 0.5, 0.0, 0.1759], ["N", 0.6667, 0.3333, 0.1759], ["N", 0.8333, 0.6667, 0.1759], ["N", 0.8333, 0.1667, 0.1759], ["Ga", 0.0, 0.5, 0.2167], ["Ga", 0.1667, 0.8333, 0.2167], ["Ga", 0.0, 0.0, 0.2167], ["Ga", 0.1667, 0.3333, 0.2167], ["Ga", 0.3333, 0.6667, 0.2167], ["Ga", 0.3333, 0.1667, 0.2167], ["Ga", 0.5, 0.5, 0.2167], ["Ga", 0.6667, 0.8333, 0.2167], ["Ga", 0.5, 0.0, 0.2167], ["Ga", 0.6667, 0.3333, 0.2167], ["Ga", 0.8333, 0.6667, 0.2167], ["Ga", 0.8333, 0.1667, 0.2167], ["N", 0.1667, 0.6667, 0.2301], ["N", 0.3333, 1.0, 0.2301], ["N", 0.1667, 0.1667, 0.2301], ["N", 0.3333, 0.5, 0.2301], ["N", 0.5, 0.8333, 0.2301], ["N", 0.5, 0.3333, 0.2301], ["N", 0.6667, 0.6667, 0.2301], ["N", 0.8333, 1.0, 0.2301], ["N", 0.6667, 0.1667, 0.2301], ["N", 0.8333, 0.5, 0.2301], ["N", 0.0, 0.8333, 0.2301], ["N", 1.0, 0.3333, 0.2301], ["H", 0.3333, 1.0, 0.2514], ["H", 0.1667, 0.1667, 0.2514], ["H", 0.3333, 0.5, 0.2514], ["H", 0.5, 0.8333, 0.2514], ["H", 0.6667, 0.6667, 0.2514], ["H", 0.6667, 0.1667, 0.2514], ["H", 0.8333, 0.5, 0.2514], ["H", 0.0, 0.8333, 0.2514], ["H", 1.0, 0.3333, 0.2514], ["O", 0.5217, 0.0068, 0.9612], ["O", 0.5067, 0.9779, 0.8994], ["La", 0.9794, 0.2383, 0.8679], ["Dy", 0.1242, 0.563, 0.7689], ["La", 0.7802, 0.437, 0.6456], ["La", 0.3311, 0.3535, 0.655], ["O", 0.7354, 0.1078, 0.8471], ["O", 0.2258, 0.443, 0.7869], ["Dy", 0.1572, 0.4977, 0.9367], ["Dy", 0.731, 0.6874, 0.7031], ["La", 0.0062, 0.8519, 0.6525], ["O", 0.6044, 0.7628, 0.7282], ["O", 0.3935, 0.0504, 0.8489], ["O", 0.5239, 0.373, 0.8601], ["O", 0.1884, 0.8156, 0.6276], ["O", 0.2271, 0.1932, 0.7462], ["O", 0.0835, 0.9633, 0.7886], ["O", 0.8718, 0.6304, 0.6762], ["O", 0.6736, 0.8523, 0.7856], ["La", 0.8592, 0.8765, 0.8111], ["Dy", 0.2689, 0.5433, 0.8326], ["O", 0.5547, 0.4655, 0.7674], ["O", 0.8251, 0.2104, 0.6237], ["Dy", 0.1621, 0.2064, 0.7888], ["Dy", 0.464, 0.3172, 0.7323], ["Dy", 0.1919, 0.5865, 0.6386], ["O", 0.3183, 0.9607, 0.7616], ["O", 0.3436, 0.6325, 0.9632], ["O", 0.9851, 0.5195, 0.6221], ["O", 0.6907, 0.2985, 0.9016], ["O", 0.0602, 0.8002, 0.8483], ["O", 0.6701, 0.0946, 0.7527], ["Dy", 0.9697, 0.8962, 0.8761], ["La", 0.827, 0.5067, 0.928], ["Dy", 0.1314, 0.9606, 0.9395], ["O", 0.4059, 0.7564, 0.853], ["O", 0.2016, 0.5402, 0.6811], ["O", 0.8075, 0.8584, 0.6722], ["La", 0.6323, 0.7285, 0.6369], ["Dy", 0.4624, 0.8126, 0.9352], ["O", 0.1912, 0.8355, 0.9616], ["O", 0.6892, 0.5794, 0.9053], ["O", 0.9697, 0.9857, 0.961], ["O", 0.5703, 0.7474, 0.9046], ["O", 0.1723, 0.675, 0.8093], ["La", 0.3826, 0.989, 0.6613], ["La", 0.8931, 0.1388, 0.9413], ["O", 0.9893, 0.3249, 0.912], ["O", 0.4778, 0.5613, 0.8232], ["La", 0.5062, 0.1623, 0.9317], ["O", 0.1152, 0.3048, 0.9616], ["O", 0.1171, 0.2024, 0.6761], ["O", 0.5059, 0.1532, 0.7106], ["La", 0.4878, 0.6407, 0.7741], ["La", 0.272, 0.8414, 0.8785], ["O", 0.9584, 0.0013, 0.6238], ["Dy", 0.464, 0.9586, 0.7335], ["O", 0.5192, 0.0085, 0.6254], ["O", 0.9949, 0.4983, 0.9611], ["O", 0.8642, 0.8037, 0.7402], ["La", 0.2547, 0.932, 0.8087], ["La", 0.2867, 0.2036, 0.8606], ["La", 0.8933, 0.1224, 0.6602], ["O", 0.0405, 0.0791, 0.8451], ["Dy", 0.5503, 0.4114, 0.8132], ["O", 0.8726, 0.0098, 0.9034], ["O", 0.9616, 0.7904, 0.9144], ["O", 0.9325, 0.1139, 0.7797], ["La", 0.1176, 0.9335, 0.7391], ["La", 0.9356, 0.565, 0.8285], ["O", 0.4382, 0.8618, 0.6908], ["O", 0.6719, 0.3281, 0.9608], ["O", 0.8504, 0.3509, 0.6784], ["O", 0.2364, 0.3892, 0.8646], ["Dy", 0.7705, 0.272, 0.7202], ["O", 0.6982, 0.3325, 0.8237], ["O", 0.2124, 0.0297, 0.8968], ["O", 0.3218, 0.1523, 0.9597], ["O", 0.5202, 0.4889, 0.6224], ["O", 0.8173, 0.6731, 0.6232], ["O", 0.0391, 0.6883, 0.7459], ["O", 0.2557, 0.6894, 0.9118], ["Dy", 0.6145, 0.8991, 0.8697], ["O", 0.1828, 0.3892, 0.6239], ["O", 0.7484, 0.7956, 0.8572], ["O", 0.3983, 0.6865, 0.621], ["O", 0.0033, 0.3925, 0.8331], ["Dy", 0.6077, 0.2087, 0.8612], ["O", 0.3255, 0.6797, 0.7438], ["La", 0.1205, 0.3, 0.7185], ["Dy", 0.7606, 0.7737, 0.9304], ["Dy", 0.7809, 0.9671, 0.7464], ["O", 0.3396, 0.2219, 0.8114], ["O", 0.5439, 0.6103, 0.6743], ["Dy", 0.4096, 0.658, 0.7032], ["O", 0.8679, 0.1312, 0.7111], ["O", 0.6646, 0.8559, 0.9603], ["O", 0.8942, 0.457, 0.7823], ["O", 0.3716, 0.4155, 0.7085], ["O", 0.9984, 0.4158, 0.7321], ["O", 0.7898, 0.6332, 0.805], ["O", 0.7866, 0.643, 0.9621], ["Dy", 0.8148, 0.5843, 0.7615], ["Dy", 0.5656, 0.5889, 0.873], ["O", 0.3386, 0.1688, 0.6289], ["La", 0.0389, 0.6051, 0.702], ["La", 0.8075, 0.2232, 0.7999], ["O", 0.713, 0.457, 0.7236], ["O", 0.1568, 0.8705, 0.6905]]}, "definitions": "The barrier for holes is the channel's valence edge less the insulator's, and that for electrons is the insulator's conduction edge less the channel's. By our own rule, the glass's valence edge passes over one filled level for every 20 anions, which in oxides usually puts it 0.2 to 0.7 eV under the highest, and with nitrogen can put it further. Its conduction edge passes over up to as many empty levels that are spread over fewer than ten atoms.", "run_times": ["r²SCAN and HSE06 on the channel's crystal in our DFT code (4 atoms): 11 s on 16 vCPUs (Intel Xeon).", "melt, quench and vibrations of the glass with PET-MAD, 6 runs (95 atoms): 1,650 to 1,878 s each on 4 vCPUs (AMD EPYC).", "r²SCAN relaxation of the glass in our DFT code, 6 runs (95 atoms): 185 to 616 s each on 16 vCPUs (AMD EPYC, Intel Xeon).", "levels of the glass in our DFT code, once with HSE06 and twice with dielectric-dependent PBE0, 6 runs (95 atoms): 263 to 731 s each on 16 vCPUs (AMD EPYC, Intel Xeon).", "melt and quench of the insulator on the channel with PET-MAD, 10 runs (277 atoms): 744 to 3,292 s each on 16 vCPUs (AMD EPYC, Intel Xeon).", "r²SCAN relaxation of the stack in our DFT code, 10 runs (367 atoms): 502 to 929 s each on 16 vCPUs (AMD EPYC, Intel Xeon)."]}